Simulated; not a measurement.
{"formula": "Mg15Co", "space_group": "P-6m2", "property": "magnetic ground state among collinear orders", "method": {"name": "r²SCAN", "program": "dft", "known_error": "On metals of V to Ni other than oxides and halides in our tests, it told rightly whether a magnet has a net moment or is an antiferromagnet in 82 of 96, made strong magnets' net moments 14% too large on average, and gave moments to 13 of 22 that have no magnetic order. Its competing phases and elements may have used any of our builds. Put on one zero, their energies agreed within 0.13 meV per atom in nine of ten, but about one magnetic run in fifty ended in another state."}, "notes": ["The moments are spins alone, and a site's is that within a sphere whose radius is about 0.4 of its atom's shortest bond.", "Moments that are too large can reverse the polarisation's sign, as they do in iron.", "r²SCAN puts the magnetic metals Cr, Fe and Co too low in energy beside many of their compounds, so one that has been made can seem unstable, most of all where that element is among its competing phases.", "In our tests r²SCAN made most magnetic metals' net moments too large, a few by over half. A weak moment can be several times too large, and even a large one may not be real."], "caution": "Some of these results are doubtful; see the notes after them.", "structure": {"cell": {"a": 6.28, "c": 10.074}, "sites": [["Mg", "1a", 0, 0, 0], ["Mg", "2h", "1/3", "2/3", 0.2467], ["Mg", "3j", 0.5018, 0.4982, 0], ["Mg", "3k", 0.4978, 0.5022, 0.5], ["Mg", "6n", 0.8377, 0.1623, 0.2618], ["Co", "1b", 0, 0, 0.5]], "relaxed_in": "r²SCAN", "starting_structure": "a calculated one from the Alexandria database"}, "values": {"magnetic_order": "ferromagnetic", "kind_of_order_is_decided_in_this_method": false, "net_moment_μB_per_formula_unit": 1.57, "magnetisation_T": 0.053, "site_moments_μB": {"Co": 1.89}, "spin_polarisation_at_fermi_level_percent": -7, "list_of_orders_from_another_structure_or_filling": [{"order": "spins opposed in 2/3 of the Co–Co pairs at 6.29 Å and none at 9.98 Å", "energy_meV_per_magnetic_atom": -116}, {"order": "spins opposed in 2/3 of the Co–Co pairs at 6.29 Å and all at 9.98 Å", "energy_meV_per_magnetic_atom": -107}, {"order": "parallel spins", "energy_meV_per_magnetic_atom": 0}, {"order": "spins opposed in none of the Co–Co pairs at 6.29 Å and all at 9.98 Å", "energy_meV_per_magnetic_atom": 2.1}]}, "ground_state": {"method": "r²SCAN", "program": "dft", "energy_above_hull_meV_per_atom": 64}, "notes_on_the_results": {"notes": ["Opposed spins lay about as low or lower in the rougher runs, and that order may not have been relaxed in the structure by which parallel spins then gained, so the kind of order isn't decided.", "By their coarse meshes of k-points, the list's energies can be several meV off.", "The polarisation is averaged over about 0.1 eV, and is negative since it favours the minority spin.", "This is the lowest state found from five collinear starts. The list's distances and energies, per Co, are from rougher runs with fewer k-points, on the structure to which parallel spins first relaxed. With the two compared states relaxed and with the full k-points, the best other state lies 5.9 meV per Co higher. The list leaves out the state without moments, which lies at +380.", "Parallel spins gain 127 meV per Co by a distortion that changes the crystal's symmetry, to which an opposed order led, and the comparison allows for that.", "A distortion to a lower symmetry strains the crystal by up to 0.5% and shifts atoms by up to 0.03 Å, which is averaged out in the structure that is given.", "The list is from before parallel spins gained 127 meV per Co, so its differences hold much of that gain, and aren't couplings of the spins."]}}